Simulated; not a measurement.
{"formula": "GdCd4O(BO3)3", "space_group": "Cm", "property": "relaxed structure and ground state", "method": {"name": "LDA", "program": "dft", "in_general": "The crystal is relaxed with density functional theory in a plane-wave PAW code, using LDA, the local density approximation, with spin. DFT starts from a learned potential's guess (PET-MAD or PET-OMat) where that lies near the starting structure, and from the starting structure too where the guess goes far. A few collinear magnetic orders are tried wherever a moment survives, and the relaxation keeps the starting symmetry unless such an order lowers it. All this is at 0 K, for perfectly ordered crystals, without zero-point energy, spin–orbit coupling, a Hubbard U or long-range dispersion forces.", "caveats": ["Its PAW files were made for PBE, and in tests two programs' LDA formation energies typically differed by 0.01 eV per atom, and by 0.02 in oxides."]}, "structure": {"cell": {"a": 7.808, "b": 15.443, "c": 3.478, "beta": 99.85}, "sites": [["Gd", "2a", 0.0017, 0, -0.0105], ["Cd", "4b", 0.1437, 0.3874, 0.3373], ["Cd", "4b", 0.2676, 0.1849, 0.6327], ["B", "2a", 0.3746, 0, 0.7085], ["B", "4b", 0.4598, 0.3038, 0.0907], ["O", "2a", 0.1994, 0, 0.5759], ["O", "2a", 0.8212, 0, 0.4184], ["O", "4b", 0.1001, 0.1427, 0.0666], ["O", "4b", 0.2976, 0.3253, 0.897], ["O", "4b", 0.4615, 0.0775, 0.7735], ["O", "4b", 0.4837, 0.2331, 0.3293]], "relaxed_in": "LDA", "starting_structure": "a measured one from the Crystallography Open Database", "before_relaxation": {"space_group": "Cm", "cell": {"a": 7.992, "b": 15.777, "c": 3.494, "beta": 100.22}, "sites": [["Gd", "2a", 0, 0, 0], ["Cd", "4b", 0.1487, 0.3878, 0.3389], ["Cd", "4b", 0.2664, 0.1782, 0.6449], ["B", "2a", 0.3818, 0, 0.7086], ["B", "4b", 0.4558, 0.3014, 0.0906], ["O", "2a", 0.2108, 0, 0.5966], ["O", "2a", 0.8248, 0, 0.4146], ["O", "4b", 0.094, 0.1472, 0.0786], ["O", "4b", 0.2939, 0.3209, 0.8846], ["O", "4b", 0.4627, 0.0771, 0.7616], ["O", "4b", 0.4752, 0.2303, 0.2996]]}}, "values": {"volume_Å3_per_atom": 11.48, "density_g_per_cm3": 6.42, "formation_energy_eV_per_atom": -2.26, "band_gap_eV": 2.13, "least_direct_gap_eV": 2.33, "magnetic_order": "antiferromagnetic", "net_spin_moment_μB_per_formula_unit": 0.0, "largest_atomic_spin_moment_μB": 6.75}, "measured": ["Measured at an unlisted temperature: a = 7.992 Å, b = 15.777 Å, c = 3.494 Å and β = 100.22° (Zou et al., Journal of Materials Chemistry, 2012; COD 7208618). The relaxed volume is 4.7% smaller. In the measured cell, the relaxed fractional coordinates put every atom within 0.12 Å of its measured place."], "notes_on_the_results": {"notes": ["Relaxed GdCd₄O(BO₃)₃: space group Cm, 18 atoms in the primitive cell, 11.48 Å³ per atom, 6.42 g/cm³", "Neighbours: Gd has 6 O at 2.22 to 2.34 Å [GdO₆ octahedron, angles 75 to 104°; 2 more O at 3.12 Å]. Cd1 has 6 O at 2.21 to 2.31 Å [CdO₆ octahedron, angles 78 to 102°]. Cd2 has 7 O at 2.24 to 2.81 Å [1 more O at 2.90 Å]. B1 and B2 have 3 O at 1.36 to 1.39 Å. O1 has 1 B at 1.37 Å and 2 Gd at 2.28 and 2.34 Å. O2 has 2 Cd at 2.21 Å and 2 Gd at 2.22 and 2.23 Å. O3 has 1 B at 1.39 Å, 2 Cd at 2.26 and 2.27 Å and 1 Gd at 2.33 Å. O4 and O5 have 1 B at 1.37 to 1.38 Å and 3 Cd at 2.24 to 2.35 Å. O6 has 1 B at 1.36 Å and 4 Cd (2 at 2.24 to 2.26 and 2 at 2.61 to 2.81 Å). The shortest Cd–B distance is 2.71 Å, Cd–Cd 3.38 Å, Gd–Gd 3.48 Å and Gd–Cd 3.67 Å.", "Formation energy: −2.260 eV per atom, from hcp Gd (space group P6_3/mmc, antiferromagnetic in LDA, unlike the real metal), hcp Cd (space group P6_3/mmc), α-rhombohedral B (space group R-3m) and O₂ molecules.", "Magnetism: antiferromagnetic, with no net moment. Spins are opposed in all of the Gd–Gd pairs at 3.48 Å. The spins form alternating (1 1 −1) layers, 3.3 Å apart. The moments within atomic spheres, whose radii are about 0.4 of each atom's shortest bond and so grow with it, are Gd ±6.75 μB.", "This is the lowest state found from seven collinear starts. On the structure relaxed from parallel spins, rougher runs with fewer k-points give the states these energies in meV per Gd, by the share of Gd–Gd pairs that are opposed: this order (all at 3.48 Å, all at 7.81 Å and half at 8.65 Å), −5.0; all at 3.48 Å, none at 7.81 Å and all at 8.65 Å, −5.0; all at 3.48 Å, none at 7.81 Å and none at 8.65 Å, −5.0; half at 3.48 Å, all at 7.81 Å and half at 8.65 Å, −2.5; parallel, 0. With the full k-points, and relaxed only where that promised a gain, this state lies 5.0 meV per Gd below parallel spins. This order promised next to none, so its structure is the one to which the parallel start relaxed. The list leaves out further states, from 0.0 up.", "Band gap (LDA): 2.13 eV, indirect. The least direct gap is 2.33 eV. That is in the zone of the magnetic cell, which is twice as large as the crystal's primitive cell and folds its bands."]}, "run_times": {"this_calculation": ["LDA single point, 7 runs (spin-polarised): from 10 s (18 atoms, 32 k-points, light settings) to 19 s (36 atoms, 16 k-points, light settings) on 4 vCPUs (AMD EPYC), summing to 97 s.", "LDA single point, 5 runs (spin-polarised): from 11 s (72 atoms, 8 k-points, light settings) to 89 s (36 atoms, 96 k-points) on 16 vCPUs, summing to 2.6 min.", "LDA relaxation (18 atoms, 48 k-points, spin-polarised, 6 steps): 16 s on 16 vCPUs (Intel Xeon).", "LDA single point with band energies, 2 runs (36 atoms, 96 k-points, spin-polarised): 57 s (bands at 14 k-points) and 2.4 min (bands at 104 k-points) on 16 vCPUs.", "Together these used 1.8 vCPU-hours."]}}